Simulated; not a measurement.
{"step": "Al(EtCp)(CH3)2* → Al(CH3)2* + (EtCp)*", "abbreviations": {"EtCp": "ethylcyclopentadienyl, C7H9"}, "face": "RuAl(110)", "about": "Part of a network of reactions for the thermal atomic layer deposition of RuAl on itself. The slab was cut from the crystal at rev-vdW-DF2's lattice (a = 2.993 Å), and is 6.3 Å thick, with its lowest 50% of atoms held and Al and Ru outermost. In rev-vdW-DF2 its surface energy is 42% above that of the lowest face that was tried, (100), at chemical potentials midway between those of the film's equilibria with its two neighbouring solids. In rev-vdW-DF2's tests of this slab with Cl, CO and an adatom, a finer k-mesh than the energies' moved an energy of adsorption by up to 0.007 eV (0.4%), a wider cell (where the site was the same) by 0.01 eV (0.6%), and more held layers by 0.05 eV (2.7%), where the percentages are of those energies' mean size. The clean slab has no moment in rev-vdW-DF2, but r²SCAN+rVV10 has a magnetic state that is 1 meV an atom lower, which isn't used.", "method": "Plane-wave PAW DFT in our DFT code. rev-vdW-DF2 made the structures and vibrations, from starts that learned potentials proposed, and r²SCAN+rVV10, optB88-vdW and RPBE are single points on those structures. optB88-vdW is close kin to rev-vdW-DF2, so their agreement shows little, and RPBE has no dispersion, so it binds large fragments too weakly. A star marks what is adsorbed. Each fragment is alone in its cell on a clean face, where a film that grows is crowded and rough. Energies are electronic, with no zero-point energy unless they say so. The slab is Al56Ru56, with its lowest 56 atoms held, in a cell of 1.77 nm² by 25 Å, with a dipole correction. Its k-mesh is 2×2 shifted for structures and 3×3 shifted for energies, which are extrapolated from a Gaussian smearing of 0.2 eV. Each energy had a search for lower electronic states. rev-vdW-DF2's also tested for a magnet, and the other methods have spin only where it found one. Wavenumbers are with the slab held still, so by the reduced mass the stretch of a bond to one of its atoms is too low, by up to about half where that atom is much the lighter. Reactants and products are each at their lowest found, and apart, from runs that aren't among those timed here. Free molecules and solids were relaxed in rev-vdW-DF2 too, in cells and meshes of their own, and each method has one cutoff for them and the slab. Atoms count as bonded within 1.22 times the sum of their covalent radii plus 0.1 Å, and hollows of different stacking aren't told apart.", "search": "The learned potential PET-MAD began 32 scans, and refined the lowest, which it also tried at 24 other places. Another learned potential climbed from 32 copies of the lowest tops. DFT tried 2 of the lowest paths, and a lower one may exist. Moves between sites and conformers are taken to be faster than the step. One calculator jumped between all these structures, which is the likely cause of any warning on its trajectory's energy.", "known_errors": ["Against 15 barriers of small molecules on Ru, Rh, Ir and NiAl, derived from measurements (three are those of functionals that match molecular beams, one of them RPBE), the mean absolute error was 0.41 eV (46% of the mean size) in rev-vdW-DF2, 0.50 (55%) in r²SCAN+rVV10, 0.35 (39%) in optB88-vdW and 0.16 (18%) in RPBE. On average rev-vdW-DF2 put the 7 from the gas 0.56 eV (77%) too low, the 5 splittings on the surface 0.29 eV (31%) too low and the 3 recombinations 0.28 eV (22%) too high. In rev-vdW-DF2, 29 differences between them of over 0.2 eV (0.87 on average) were 58% off, and 86% had the right sign. So rev-vdW-DF2 missed our pass mark (0.2 eV and 25%, with differences under 50% off and 85% right in sign). RPBE met it. Trends between faces are barely tested. No measured case had a halogen, a precursor or a large ligand, or was on Mo or a silicide.", "In all 26 whole reactions that were checked against tabulated enthalpies (of metal halides, carbonyls and RuO₄), all four methods put the way from the gaseous precursor to the film too far uphill, by a mean 1.6 to 1.9 eV a molecule (47% to 57% of the mean size). Their spread doesn't show this error, and how it's shared among the steps is unknown.", "A random 162 steps were searched again on PET-MAD alone, about three times as hard and from another seed. In rev-vdW-DF2 its top was over 0.1 eV lower (about 14% of a typical barrier) in 24, and that much higher in 11. Only 10 of the lower ones were converged saddles that lead to the products, and those were at most 0.5 eV lower.", "As a test of the program alone, VASP made r²SCAN+rVV10 single points on the same structures for 1099 steps of smaller fragments without spin. Its barriers differed from our DFT code's by a mean 0.004 eV (0.6% of their mean size), and by at most 0.03."], "outcome": "The top is a saddle that was converged on DFT's forces, with a negative curvature along its mode. DFT relaxations from its two sides gave the structures before and after it. Those could stop at 0.05 eV/Å, so either may be a shelf and no true minimum.", "top_above_the_reactants_eV": {"rev-vdW-DF2": 0.12, "r²SCAN+rVV10": 0.19, "optB88-vdW": 0.11, "RPBE": -0.02, "range": "0.21 eV, 191% of their mean size (0.08 eV without RPBE)"}, "top_above_the_free_molecule_eV": {"rev-vdW-DF2": -3.02, "r²SCAN+rVV10": -3.32, "optB88-vdW": -2.8, "RPBE": -0.71, "range": "2.61 eV, 106% of their mean size (0.52 eV without RPBE)", "signs": "agree"}, "reaction_energy_eV": {"rev-vdW-DF2": -0.34, "r²SCAN+rVV10": -0.41, "optB88-vdW": -0.29, "RPBE": -0.7, "range": "0.41 eV, 94% of their mean size (0.12 eV without RPBE)", "signs": "agree"}, "rates": {"about": "By transition-state theory, at kT/h over the highest in free energy of the top and the two sides, with no tunnelling, diffusion or count of equivalent paths. Where two fragments meet, a constant is per site, and is to be multiplied by both coverages. The adsorbate's atoms vibrate harmonically on a rigid slab, with imaginary modes and those under 50 cm⁻¹ raised to that, which understates the entropy of what is loosely bound.", "°C": [200, 300, 400], "forward": {"rev-vdW-DF2_zero_point_change_to_the_top_eV": 0.0, "rev-vdW-DF2_prefactor_over_the_top_at_300_°C_per_s": "5.9e+13", "log10_rate_constant_per_s": {"rev-vdW-DF2": [12.4, 12.7, 12.9], "r²SCAN+rVV10": [11.7, 12.1, 12.4], "optB88-vdW": [12.5, 12.8, 12.9], "RPBE": [13.0, 13.1, 13.1], "range": [1.3, 1.0, 0.7], "range_without_RPBE": [0.8, 0.7, 0.5]}}, "backward": {"rev-vdW-DF2_zero_point_change_to_the_top_eV": -0.03, "rev-vdW-DF2_prefactor_over_the_top_at_300_°C_per_s": "1.7e+12", "log10_rate_constant_per_s": {"rev-vdW-DF2": [7.7, 8.5, 9.1], "r²SCAN+rVV10": [6.1, 7.2, 8.0], "optB88-vdW": [8.2, 8.9, 9.4], "RPBE": [4.4, 5.7, 6.6], "range": [3.8, 3.2, 2.8], "range_without_RPBE": [2.1, 1.7, 1.4]}}, "from_the_gas": {"about": "Of an ideal gas that is trapped at every collision, and then either leaves or takes this step, on 15 sites a nm².", "collisions_per_site_and_s_at_10_Pa": [6600.0, 6000.0, 5500.0], "log10_chance_per_collision": {"rev-vdW-DF2": [0.0, 0.0, 0.0], "r²SCAN+rVV10": [0.0, 0.0, 0.0], "optB88-vdW": [0.0, 0.0, 0.0], "RPBE": [-0.7, -1.8, -2.7], "range": [0.7, 1.8, 2.7], "range_without_RPBE": [0.0, 0.0, 0.0]}}}, "in_rev-vdW-DF2": {"apart": {"Al(EtCp)(CH3)2*": "Al to 1 Al and 2 Ru; C to 1 Ru (×5); C to 1 Al", "Al(CH3)2*": "Al to 2 Al and 2 Ru; C to 1 Ru", "(EtCp)*": "C to 1 Ru (×3); C to 1 Al and 1 Ru (×2)"}, "along_the_path": {"before": {"eV_against_the_top_on_the_structures_mesh": -0.14, "parting_Al1–C18_Å": 2.17, "bonded": "Al to 1 Al and 2 Ru; C to 1 Ru (×5); C to 1 Al"}, "top": {"eV_against_the_top_on_the_structures_mesh": 0.0, "parting_Al1–C18_Å": 2.75, "bonded": "Al to 2 Al and 2 Ru; C to 1 Ru (×5); C to 1 Al"}, "after": {"eV_against_the_top_on_the_structures_mesh": -0.69, "parting_Al1–C18_Å": 3.41, "bonded": "Al to 2 Al and 2 Ru; C to 2 Ru; H to 1 Ru; C to 1 Ru (×2); C to 1 Al and 1 Ru (×3)"}}, "at_the_top": {"bonds_to_the_slab_Å": {"Al1–Ru(s)": [2.46, 2.48], "Al1–Al(s)": [2.75, 2.91], "C6–Ru(s)": [2.28], "C17–Ru(s)": [2.25], "C18–Al(s)": [2.27], "C20–Ru(s)": [2.24], "C22–Ru(s)": [2.27], "C24–Ru(s)": [2.27]}, "own_bonds_Å": {"Al1–C2": 1.97, "Al1–C6": 2.27, "C10–C14": 1.52, "C14–C17": 1.52, "C17–C18": 1.49, "C18–C20": 1.49, "C20–C22": 1.43, "C17–C24": 1.44, "C22–C24": 1.49}, "bader_charge_e": -0.11, "bader_charges_e": {"Al1": 1.93, "C2": -0.7, "C6": -0.47, "C10": 0.03, "C14": 0.06, "C17": -0.1, "C18": -0.44, "C20": -0.13, "C22": -0.18, "C24": -0.19}, "work_function_eV": {"clean": 4.91, "with_it": 4.35}, "d_band_centre_of_the_bonded_atoms_when_clean_eV": -0.83, "largest_move_of_a_slab_atom_Å": 0.19, "wavenumbers_cm-1": "124i 47 81 86 102 116 125 134 143 172 187 198 211 217 232 264 287 315 320 377 411 497 548 556 614 623 632 664 694 720 739 751 760 797 863 906 939 943 965 1004 1032 1040 1096 1171 1177 1188 1208 1238 1268 1308 1314 1328 1360 1374 1381 1394 1395 1406 1419 1424 2672 2854 2870 2900 2902 2915 2924 2966 2974 2997 3015 3021 3061 3074 3091", "structure_Å": "Al1 0.00 0.00 1.92; C2 -0.79 -0.03 3.73; H3 -0.05 -0.02 4.55; H4 -1.44 -0.91 3.85; H5 -1.42 0.86 3.84; C6 1.82 1.29 2.34; H7 2.09 0.44 2.99; H8 2.78 1.83 2.23; H9 1.18 1.97 2.93; C10 -0.53 -5.48 3.07; H11 0.28 -6.20 3.23; H12 -1.02 -5.74 2.09; H13 -1.31 -5.66 3.83; C14 -0.06 -4.04 3.10; H15 -0.91 -3.37 2.85; H16 0.21 -3.79 4.14; C17 1.13 -3.66 2.24; C18 1.57 -2.24 2.25; H19 1.12 -1.64 3.06; C20 3.05 -2.22 2.18; H21 3.63 -1.43 2.66; C22 3.52 -3.58 2.09; H23 4.46 -3.90 2.52; C24 2.32 -4.47 2.09; H25 2.39 -5.48 2.50; Al(s) -1.16 1.80 -0.04; Al(s) 1.26 -1.61 0.09; Ru(s) -1.27 -0.81 -0.05; Ru(s) 1.32 1.04 0.13; Ru(s) 1.29 -4.28 0.08; Ru(s) 3.77 -2.53 0.09"}}, "notes": ["Whatever has over nine atoms other than H is in a wider cell than the rest. Each energy is taken against its own cell's clean slab.", "Past the top further bonds part, to give Al(CH3)* + (EtCp)* + CH3*, so the path doesn't end at the equation's products, and any backward rate follows only from detailed balance.", "No barrier was sought between the gas and its adsorbed state."], "doubts": ["Some of these results are doubtful; see the notes after them."], "notes_on_the_results": {"doubts": ["Al(EtCp)(CH3)2* has a ring that lies on the slab, and holds its Al by only one carbon, so it's well on the way to splitting."]}, "run_times": ["a search for a fragment's poses with the learned potential PET-MAD (137 atoms): 1,392 s on 16 vCPUs (AMD EPYC).", "a search for a step's saddles with the learned potential PET-MAD (137 atoms): 1,494 s on 16 vCPUs (AMD EPYC).", "rev-vdW-DF2 search for a saddle and its ends in our DFT code, with the learned potential PET-MAD choosing the steps (137 atoms): 2,085 s on 16 vCPUs (Intel Xeon).", "rev-vdW-DF2 relaxation of a slab in our DFT code (112 atoms): 59 s on 16 vCPUs (Intel Xeon).", "rev-vdW-DF2 single point on a slab in our DFT code, with a search for lower electronic states, 3 runs (112 to 137 atoms): 43 to 1,091 s each on 16 vCPUs (AMD EPYC, Intel Xeon).", "r²SCAN+rVV10 single point on a slab in our DFT code, with a search for lower electronic states, 2 runs (112 to 137 atoms): 177 to 250 s each on 16 vCPUs (AMD EPYC).", "optB88-vdW single point on a slab in our DFT code, with a search for lower electronic states, 2 runs (112 to 137 atoms): 184 to 302 s each on 16 vCPUs (Intel Xeon).", "RPBE single point on a slab in our DFT code, with a search for lower electronic states, 2 runs (112 to 137 atoms): 69 to 95 s each on 16 vCPUs (AMD EPYC, Intel Xeon).", "searches for saddles and their ends with a learned potential, and not DFT (137 atoms): 57 s on one shared H100.", "rev-vdW-DF2 force constants of an adsorbate by finite differences in our DFT code, 5 runs (137 atoms): 1,148 to 1,798 s each on 16 vCPUs (AMD EPYC, Intel Xeon)."]}